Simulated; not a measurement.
{"material": "Cu(111) on KCl(001) (rock salt structure)", "family": "metal films on oxides and halides", "design": {"metal": "Cu(111)", "substrate": "KCl(001)"}, "interface": "Cu(111) on KCl(001) (rock salt structure)", "metal_structure": "fcc", "model": "A clean film on a clean face, at 0 K. It is strained to a common cell with at least six of its atoms to a layer, and never to a smaller one or a multiple of that, even where the two lattices match, so it usually meets the face at many different sites. The work of adhesion is the work to part them, or twice the metal's surface energy if that is less. The contact angle follows from it by the Young–Dupré equation.", "method": "r²SCAN+rVV10 with PAW at 450 eV, in the DFT code. The learned potential PET-MAD searched for the face's reconstruction and the film's placing, and DFT relaxed the lowest that it found, with the ceramic's lower half held and the film's outer layers rigid. There is no dipole correction. Each material's crystal and surface energy, and an insulator's band edges, were calculated once beforehand, and aren't among this design's timed runs.", "check_against_measurements": {"summary": "The work of adhesion was compared with published wetting, mostly read at second hand (Harding 1970, Ogino 1973, Li 1992, Gladkikh 2015, and others). Nearly all is of liquid drops, whose works were divided by 0.78, the median ratio of the liquids' measured tensions to the calculated surface energies. On 46 pairs, changes were 0.73 J/m² off, against 0.84 for predicting none, but changes of substrate alone were no better than predicting none, and Fe, Co and Ni on silica came out about 1 J/m² too low. So the least change is supported only for a change of metal. A single contact angle, fitted to all pairs, does better, at 0.60. Pairs that reacted in the laboratory were left out, though some are allowed here, such as Ti on MgO. The angle was not scored, and the height and the barrier are unchecked. Three pairs that were found later, on Y₂O₃ and BaTiO₃, were missed by 0.4 to 0.6 J/m², and leave those figures nearly as they are. Only 16 of the listed crystals were compared, so the rest are unchecked, as are films of Sb, Bi and compounds.", "properties": {"work of adhesion": {"bar": "missed, with an error in a change of 0.73 J/m² where at most 0.45 was allowed, and 73% of signs right where 80% were needed", "least_change_taken_as_resolved": "0.8 J/m²"}}, "failed": {"a work of adhesion's change between two substrates": "an error in a change of 0.68 J/m², against a bar of 0.45 and 0.60 for predicting no change"}}, "work_of_adhesion_J_per_m2": 0.39, "work_to_part_J_per_m2": 0.39, "work_to_part_before_sides_relax_J_per_m2": 0.44, "work_to_part_by_PET_MAD_J_per_m2": 0.17, "given_back_as_sides_relax_J_per_m2": {"film": 0.04, "ceramic": 0.01}, "contact_angle_degrees": 142, "metal_surface_energy_J_per_m2": 1.85, "ceramic_surface_energy_mean_of_both_faces_J_per_m2": 0.21, "first_layer_above_highest_ceramic_atom_angstrom": 2.9, "first_layer_to_nearest_ceramic_atom": {"Cu–K": {"least_angstrom": 3.17, "mean_angstrom": 3.66, "film_atoms": 14, "film_atoms_near_the_least": 6, "near_means_within_angstrom": 0.35}, "Cu–Cl": {"least_angstrom": 2.74, "mean_angstrom": 3.54, "film_atoms": 14, "film_atoms_near_the_least": 3, "near_means_within_angstrom": 0.35}}, "in_the_top_angstrom_of_a_cell_of_the_bare_face": "1 Cl and 1 K", "area_angstrom2": 77.8, "film_principal_strains": [0.011, 0.0006], "angle_as_laid_between_film_shortest_in_plane_bond_and_face_shortest_repeat_degrees": 0.0, "k_mesh": [6, 2, 1], "electron_barrier_with_HSE06_edges_eV": 2.83, "ceramic_HSE06_gap_on_its_mesh_eV": 6.6, "barrier_range_over_the_middle_atoms_eV": 0.26, "barrier_definition": "The bulk's HSE06 conduction edge, lined up on the electrostatic potential at the slab's middle atoms, less the slab's r²SCAN+rVV10 Fermi level. The range is the span of those atoms' line-ups. That span is between single sites of a thin, relaxed slab, and isn't the mean's error. In 173 test designs the innermost atoms alone moved the mean by at most about 0.25 eV.", "bulk_HSE06_and_r2SCAN_edges_seconds_on_16_CPUs": 6, "structure_relaxed_by_PET_MAD": {"cell_angstrom": [[4.409, 0.0, 0.0], [0.0, 17.636, 0.0], [0.0, 0.0, 26.473]], "elements": ["K", "K", "K", "K", "Cl", "Cl", "Cl", "Cl", "K", "K", "K", "K", "Cl", "Cl", "Cl", "Cl", "K", "K", "K", "K", "Cl", "Cl", "Cl", "Cl", "Cu", "Cu", "Cu", "Cu", "Cu", "Cu", "Cu", "Cu", "Cu", "Cu", "Cu", "Cu", "Cu", "Cu", "Cu", "Cu", "Cu", "Cu", "Cu", "Cu", "Cu", "Cu", "Cu", "Cu", "Cu", "Cu", "Cu", "Cu", "Cu", "Cu", "Cu", "Cu", "Cu", "Cu", "Cu", "Cu", "Cu", "Cu", "Cu", "Cu", "Cu", "Cu", "Cu", "Cu", "Cu", "Cu", "Cu", "Cu", "Cu", "Cu", "Cu", "Cu", "Cu", "Cu", "Cu", "Cu"], "positions_angstrom": [[2.206, 2.204, 5.518], [2.206, 6.613, 5.518], [2.206, 11.022, 5.518], [2.206, 15.431, 5.518], [0.0, 0.0, 5.5], [0.0, 4.409, 5.5], [0.0, 8.818, 5.5], [0.0, 13.227, 5.5], [0.0, 0.0, 8.635], [0.0, 4.409, 8.635], [0.0, 8.818, 8.635], [0.0, 13.227, 8.635], [2.204, 2.204, 8.635], [2.204, 6.613, 8.635], [2.204, 11.022, 8.635], [2.204, 15.431, 8.635], [2.216, 2.152, 11.75], [2.216, 6.581, 11.778], [2.216, 11.06, 11.777], [2.217, 15.468, 11.744], [0.011, -0.008, 11.75], [0.011, 4.351, 11.91], [0.01, 8.824, 11.931], [0.011, 13.286, 11.888], [6.63, 12.662, 14.873], [4.432, 11.401, 14.858], [6.628, 15.19, 14.9], [4.426, 13.917, 14.714], [6.633, 17.709, 14.857], [4.429, 16.45, 14.804], [6.63, 20.225, 14.9], [4.431, 18.97, 14.823], [6.631, 22.755, 14.878], [4.426, 21.498, 14.698], [6.63, 25.264, 14.895], [4.432, 24.013, 14.86], [6.63, 27.787, 14.9], [4.426, 26.525, 14.666], [3.697, 12.682, 16.868], [5.896, 11.413, 16.9], [3.707, 15.18, 16.854], [5.878, 13.925, 16.875], [3.693, 17.706, 16.874], [5.89, 16.454, 16.888], [3.705, 20.239, 16.858], [5.892, 18.962, 16.891], [3.697, 22.733, 16.867], [5.874, 21.49, 16.873], [3.698, 25.282, 16.865], [5.895, 24.004, 16.901], [3.7, 27.769, 16.865], [5.866, 26.525, 16.871], [5.15, 12.669, 18.917], [2.946, 11.41, 18.917], [5.15, 15.189, 18.917], [2.946, 13.929, 18.917], [5.15, 17.708, 18.917], [2.946, 16.448, 18.917], [5.15, 20.228, 18.917], [2.946, 18.968, 18.917], [5.15, 22.747, 18.917], [2.946, 21.487, 18.917], [5.15, 25.266, 18.917], [2.946, 24.007, 18.917], [5.15, 27.786, 18.917], [2.946, 26.526, 18.917], [6.62, 12.669, 20.973], [4.416, 11.41, 20.973], [6.62, 15.189, 20.973], [4.416, 13.929, 20.973], [6.62, 17.708, 20.973], [4.416, 16.448, 20.973], [6.62, 20.228, 20.973], [4.416, 18.968, 20.973], [6.62, 22.747, 20.973], [4.416, 21.487, 20.973], [6.62, 25.266, 20.973], [4.416, 24.007, 20.973], [6.62, 27.786, 20.973], [4.416, 26.526, 20.973]]}, "structure_relaxed_by_DFT": {"cell_angstrom": [[4.409, 0.0, 0.0], [0.0, 17.636, 0.0], [0.0, 0.0, 26.473]], "elements": ["K", "K", "K", "K", "Cl", "Cl", "Cl", "Cl", "K", "K", "K", "K", "Cl", "Cl", "Cl", "Cl", "K", "K", "K", "K", "Cl", "Cl", "Cl", "Cl", "Cu", "Cu", "Cu", "Cu", "Cu", "Cu", "Cu", "Cu", "Cu", "Cu", "Cu", "Cu", "Cu", "Cu", "Cu", "Cu", "Cu", "Cu", "Cu", "Cu", "Cu", "Cu", "Cu", "Cu", "Cu", "Cu", "Cu", "Cu", "Cu", "Cu", "Cu", "Cu", "Cu", "Cu", "Cu", "Cu", "Cu", "Cu", "Cu", "Cu", "Cu", "Cu", "Cu", "Cu", "Cu", "Cu", "Cu", "Cu", "Cu", "Cu", "Cu", "Cu", "Cu", "Cu", "Cu", "Cu"], "positions_angstrom": [[2.206, 2.204, 5.518], [2.206, 6.613, 5.518], [2.206, 11.022, 5.518], [2.206, 15.431, 5.518], [0.0, 0.0, 5.5], [0.0, 4.409, 5.5], [0.0, 8.818, 5.5], [0.0, 13.227, 5.5], [0.0, 0.0, 8.635], [0.0, 4.409, 8.635], [0.0, 8.818, 8.635], [0.0, 13.227, 8.635], [2.204, 2.204, 8.635], [2.204, 6.613, 8.635], [2.204, 11.022, 8.635], [2.204, 15.431, 8.635], [2.216, 2.152, 11.75], [2.216, 6.581, 11.778], [2.216, 11.06, 11.777], [2.217, 15.468, 11.744], [0.011, -0.008, 11.75], [0.011, 4.351, 11.91], [0.01, 8.824, 11.931], [0.011, 13.286, 11.888], [6.63, 12.662, 14.873], [4.432, 11.401, 14.858], [6.628, 15.19, 14.9], [4.426, 13.917, 14.714], [6.633, 17.709, 14.857], [4.429, 16.45, 14.804], [6.63, 20.225, 14.9], [4.431, 18.97, 14.823], [6.631, 22.755, 14.878], [4.426, 21.498, 14.698], [6.63, 25.264, 14.895], [4.432, 24.013, 14.86], [6.63, 27.787, 14.9], [4.426, 26.525, 14.666], [3.697, 12.682, 16.868], [5.896, 11.413, 16.9], [3.707, 15.18, 16.854], [5.878, 13.925, 16.875], [3.693, 17.706, 16.874], [5.89, 16.454, 16.888], [3.705, 20.239, 16.858], [5.892, 18.962, 16.891], [3.697, 22.733, 16.867], [5.874, 21.49, 16.873], [3.698, 25.282, 16.865], [5.895, 24.004, 16.901], [3.7, 27.769, 16.865], [5.866, 26.525, 16.871], [5.15, 12.669, 18.917], [2.946, 11.41, 18.917], [5.15, 15.189, 18.917], [2.946, 13.929, 18.917], [5.15, 17.708, 18.917], [2.946, 16.448, 18.917], [5.15, 20.228, 18.917], [2.946, 18.968, 18.917], [5.15, 22.747, 18.917], [2.946, 21.487, 18.917], [5.15, 25.266, 18.917], [2.946, 24.007, 18.917], [5.15, 27.786, 18.917], [2.946, 26.526, 18.917], [6.62, 12.669, 20.973], [4.416, 11.41, 20.973], [6.62, 15.189, 20.973], [4.416, 13.929, 20.973], [6.62, 17.708, 20.973], [4.416, 16.448, 20.973], [6.62, 20.228, 20.973], [4.416, 18.968, 20.973], [6.62, 22.747, 20.973], [4.416, 21.487, 20.973], [6.62, 25.266, 20.973], [4.416, 24.007, 20.973], [6.62, 27.786, 20.973], [4.416, 26.526, 20.973]]}, "run_times": ["search of a film's placings with PET-MAD (80 atoms): 50 s on 16 vCPUs (AMD EPYC).", "r²SCAN+rVV10 relaxation of a slab, 5 runs (24 to 80 atoms): 18 to 179 s each on 16 vCPUs (AMD EPYC).", "r²SCAN+rVV10 levels of a slab (80 atoms): 140 s on 16 vCPUs (AMD EPYC)."]}